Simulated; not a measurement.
{"formula": "Y6RuAg5", "space_group": "Cmmm", "property": "relaxed structure and formation energy", "method": {"name": "r²SCAN", "program": "dft", "known_error": "On alloys and other crystals with few anions or none in our tests, it missed measured formation enthalpies by 0.05 eV per atom and volumes by 1.5% on average. Its competing phases and elements may have used any of our builds. Put on one zero, their energies agreed within 0.13 meV per atom in nine of ten, but about one magnetic run in fifty ended in another state."}, "notes": ["A learned potential took the relaxation's first steps, and DFT finished it. No distortion of lower symmetry was looked for, except any that an order of spins or orbitals brings, so the crystal may be unstable against one.", "The hull is built from a list of measured and predicted phases of these elements, in the same method. Most of those were relaxed by a learned potential and then loosely by DFT, which in a few left the potential's cell as it was.", "In our tests the cohesive energies of 22 transition metals missed by 0.4 eV per atom on average, and a compound carries its elements' errors in proportion.", "The states at the Fermi level are averaged over about 0.1 eV.", "A label such as Y1 counts that element's sites, in the structure's order.", "The formation energy is relative to hcp Y (ferromagnetic in r²SCAN, unlike the real metal; the moments lower that metal by about 40 meV per Y atom), hcp Ru and fcc Ag.", "Our list of phases has no other structure of this formula, so none was compared."], "values": {"formation_energy_eV_per_atom": -0.334, "energy_above_hull_meV_per_atom": 13, "cohesive_energy_eV_per_atom": 4.11, "band_gap_eV": 0.0, "states_at_fermi_level_per_eV_per_atom": 0.73, "unenhanced_sommerfeld_coefficient_mJ_per_K2_per_mol_of_atoms": 1.72, "density_g_per_cm3": 7.04, "volume_Å3_per_atom": 23.07, "magnetic_order": "none", "dimensions_of_bonding": 3, "is_polar": false, "nearest_neighbours_Å": {"Y–Ru": 2.98, "Y–Ag": 3.05}, "neighbours": {"Y1": "2 Ru at 3.05 Å, 6 Ag (2 at 3.10, 2 at 3.17 and 2 at 3.18 Å) and 5 Y (1 at 3.39 and 4 at 3.51 Å)", "Y2": "1 Ru at 2.98 Å, 7 Ag at 3.05 to 3.21 Å and 6 Y at 3.48 to 3.74 Å", "Ru": "8 Y (4 at 2.98 and 4 at 3.05 Å) [cube]", "Ag1": "8 Y (4 at 3.05 and 4 at 3.17 Å), 2 Ru at 3.59 Å and 4 Ag at 3.60 Å", "Ag2": "8 Y (4 at 3.08, 2 at 3.10 and 2 at 3.11 Å) and 4 Ag (2 at 3.50 and 2 at 3.59 Å)", "Ag3": "8 Y (4 at 3.14, 2 at 3.18 and 2 at 3.21 Å) and 6 Ag (2 at 3.56, 2 at 3.59 and 2 at 3.60 Å)"}, "lowest_mixture_of_other_formulas": [{"formula": "YAg", "space_group": "Pm-3m", "share_of_atoms": 0.667, "formation_energy_eV_per_atom": -0.323, "structure_is_from": "the Materials Project"}, {"formula": "Y2RuAg", "space_group": "P4/mmm", "share_of_atoms": 0.333, "formation_energy_eV_per_atom": -0.395, "structure_is_from": "OQMD"}], "energy_above_that_mixture_meV_per_atom": 13}, "structure": {"cell": {"a": 5.075, "b": 15.2, "c": 7.176}, "sites": [["Y", "4k", 0, 0, 0.2361], ["Y", "8n", 0, 0.3406, 0.2426], ["Ru", "2b", 0.5, 0, 0], ["Ag", "2c", 0.5, 0, 0.5], ["Ag", "4i", 0, 0.1709, 0], ["Ag", "4j", 0, 0.1678, 0.5]], "relaxed_in": "r²SCAN", "before_relaxation": {"source": "a calculated one from the Alexandria database", "space_group": "Cmmm", "cell": {"a": 5.097, "b": 15.284, "c": 7.227}, "sites": [["Y", "4k", 0, 0, 0.2351], ["Y", "8n", 0, 0.3409, 0.2424], ["Ru", "2b", 0.5, 0, 0], ["Ag", "2c", 0.5, 0, 0.5], ["Ag", "4i", 0, 0.1724, 0], ["Ag", "4j", 0, 0.1671, 0.5]]}}, "notes_on_the_results": {"notes": ["No lower state came from starting with parallel or opposed spins."]}, "run_times": {"relaxation_and_ground_state": ["The learned potential PET-MAD, first guess at the structure, which DFT may not use (12 atoms): 21 s on 4 vCPUs (AMD EPYC).", "r²SCAN single point, 12 runs (12 atoms): from 13 s (144 k-points, light settings) to 43 s (144 k-points, spin-polarised, light settings) on 4 vCPUs (AMD EPYC), summing to 6.2 min.", "r²SCAN single point, 6 runs: from 11 s to 25 s (both of those: 12 atoms, 144 k-points, spin-polarised, light settings) on 16 vCPUs (AMD EPYC), summing to 1.8 min.", "r²SCAN relaxation, 2 runs (12 atoms): 10 s (144 k-points, 5 steps) and 22 s (320 k-points, 4 steps) on 16 vCPUs (AMD EPYC).", "r²SCAN single point with band energies (12 atoms, 160 k-points, bands at 152 k-points): 17 s on 16 vCPUs (AMD EPYC).", "Together these used 67 vCPU-minutes."]}}